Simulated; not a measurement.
{"formula": "LaIBrF", "space_group": "R3m", "property": "orbital make-up of the electronic states", "method": {"name": "r²SCAN+rVV10, with Löwdin's projections of the states", "program": "our DFT code", "known_error": "In our tests on 61 crystals, our DFT code and VASP agreed within 0.05 eV on a centre and 1 point on a share nine times in ten, but another choice of orbitals often changes a share by 10 to 60% of itself, and typically moves a centre by 0.1 eV, or by 0.3 for an early metal's d and 0.7 for a metal's p."}, "notes": ["Our DFT code projects the states on free atoms' orbitals, made orthogonal by Löwdin's method, and our own script averages over energy, so counts and shares are approximate.", "A shell's centre is the mean energy of the middle 80% of its filled states, over all its element's atoms, and its marks are the means around their 10% and 90% points. Its count includes its share of the bonds, so a formally empty shell has one too.", "What a shell has below the lowest energy that is counted, as in the 2s bands of N, O and F, is left out, so its count can be short.", "Energies are from the valence-band top, and states are counted down to −12 eV. A shell may have gaps between its marks, so its centre is a mean and needn't be a level. Weight in a distant band can pull a mark far out, and the centre too.", "The shares of the highest filled and the lowest empty state are means over any states that are degenerate with them. Those within 0.3 eV can differ, since a flatter band nearby can outweigh that state.", "The rest of the states lies in shells that aren't named, such as most elements' outer s, or in no orbital, as between the atoms. Most metals' empty p shells aren't projected on, so their neighbours' counts and shares take in part of that weight.", "The d shell of La is wide enough to take in part of the neighbours' states, so its weight in the filled states can be too high.", "The f shell of La is empty in the free atom, so its count is mixed in from other states, and its weight in the filled states depends much on the projection.", "r²SCAN puts the empty f levels of La too low, so their share of the lowest empty states can be too high.", "These states are calculated without spin–orbit coupling, which would split Br 4p and I 5p.", "The remaining notes are on the crystal's structure and ground state.", "The gap of a halide in r²SCAN+rVV10 is typically 25 to 35% too narrow, by our tests.", "With spin–orbit coupling a gap in r²SCAN+rVV10 is usually too narrow, so it needn't be nearer the real one than the gap without."], "structure": {"cell": {"a": 4.243, "c": 22.305}, "sites": [["La", "3a", 0, 0, 0], ["I", "3a", 0, 0, 0.4342], ["Br", "3a", 0, 0, 0.2466], ["F", "3a", 0, 0, 0.6663]], "relaxed_in": "r²SCAN+rVV10", "starting_structure": "a calculated one from the Alexandria database"}, "values": {"filled_shells": {"La 5d": {"electrons_per_atom": 1.3, "centre_eV": -3.05, "lower_mark_eV": -7.1, "upper_mark_eV": -0.8}, "La 4f": {"electrons_per_atom": 0.2, "centre_eV": -2.4, "lower_mark_eV": -5.3, "upper_mark_eV": -0.6}, "I 5p": {"electrons_per_atom": 5.2, "centre_eV": -1.06, "lower_mark_eV": -2.2, "upper_mark_eV": -0.4}, "Br 4p": {"electrons_per_atom": 5.3, "centre_eV": -1.94, "lower_mark_eV": -2.5, "upper_mark_eV": -1.2}, "F 2p": {"electrons_per_atom": 5.5, "centre_eV": -5.05, "lower_mark_eV": -5.5, "upper_mark_eV": -3.9}}, "shares_within_0.3_eV_of_the_valence_band_top_percent": {"I 5p": 86, "La 5d": 6, "Br 4p": 3, "F 2p": 2, "La 4f": 2, "the rest": 1}, "shares_within_0.3_eV_of_the_conduction_band_bottom_percent": {"La 4f": 90, "La 5d": 7, "Br 4p": 1, "I 5p": 1, "the rest": 1}, "shares_of_the_highest_filled_state_percent": {"I 5p": 87, "La 5d": 5, "Br 4p": 3, "F 2p": 3, "La 4f": 2, "the rest": 1}, "shares_of_the_lowest_empty_state_percent": {"La 4f": 50, "La 5d": 38, "Br 4p": 4, "I 5p": 3, "the rest": 5}}, "ground_state": {"method": "r²SCAN+rVV10", "program": "our DFT code", "energy_above_hull_meV_per_atom": 3, "magnetic_order": "none"}, "run_times": {"this_property": ["Our DFT code, r²SCAN+rVV10 single point with density of states (4 atoms, 7×7×7 k-mesh, 15×15×15 k-mesh for the density of states): 21 s on 16 vCPUs (Intel Xeon)."]}}